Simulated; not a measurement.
{"material": "amorphous Al₆₁Si₃₂Hf₇ oxide", "family": "amorphous high-κ oxides", "design": {"base": "Al", "second": "Hf", "second_percent": 7, "third": "Si", "third_percent": 32, "fourth": null, "fourth_percent": 0, "nitrogen": 0}, "nominal_atomic_percent": {"Al": 22.63, "Hf": 2.6, "O": 62.89, "Si": 11.87}, "method": "One cell of this glass, which learned potentials quenched from the melt and DFT then relaxed. One cell's values scatter about the glass's. Springs kept the hot anions from pairing. So fast a quench leaves more disorder than a real glass has, and the composition may really crystallise or unmix. VASP then calculated the cells in r²SCAN+rVV10 at one k-point, without spin. A cell counts as relaxed if no force is over 0.15 eV/Å. A learned potential proposes how the ions follow a strain or a field, and directions in which it slides are pinned. That can leave one cell's modulus a fifth too high. The moduli are Voigt's averages, an upper bound. Neighbours are counted within 1.32 times the cation's usual distance to its three nearest anions, and their means are over the cations. The mean bond length averages each kind of bond's median. The formation energy is from the elements' crystals and molecules, whose runs had their own cutoff and k-meshes, with no correction. The electrons' responses are plain r²SCAN's. The spectrum is of independent electrons on a finer mesh, with the empty bands raised by HSE06's shift. Tauc's line is fitted where α is 30,000 to 200,000 per cm, and no gap is given where it ends well below the cells' lowest transitions. The index is at 633 nm, from ε∞ in a finite field, with that spectrum's dispersion.", "check_against_measurements": {"summary": "Against measurements on dense films and bulk glasses of oxides and oxynitrides, this method's mean error, and its root-mean-square error in a change, were: density 1% low and 5% (45 cases); Young's modulus 18% low and 21% (29 cases); index 1% high and 3% (34 cases); dielectric constant κ 3% low and 37% (76 cases); Tauc gap 13% low and 23% (31 cases, and 1 with no value). Over amorphous materials of all sorts, they were 1% high and 2% for 50 bond lengths, and 1% high and 13% for 53 coordination numbers. No formation energy or thermal conductivity was compared.", "properties": {"density": {"bar": "met", "least_change_taken_as_resolved": "12%"}, "Young's modulus": {"bar": "missed, with an error in a change of 21% (23% among films), against a bar of 11% and 64% for predicting no change", "least_change_taken_as_resolved": "26%"}, "refractive index": {"bar": "missed, with an error in a change of 4.1% among films, against a bar of 3.5% and 19% for predicting no change", "least_change_taken_as_resolved": "7%"}, "dielectric constant κ": {"bar": "missed, with an error in a change of 37% (45% among films), against a bar of 15% and 90% for predicting no change", "least_change_taken_as_resolved": "57%"}, "Tauc gap": {"bar": "missed, with an error in a change of 23%, against a bar of 9% and 39% for predicting no change", "least_change_taken_as_resolved": "26%"}, "mean bond length": {"bar": "missed, with an error in a change of 2.7% among films, against a bar of 2% and 22% for predicting no change", "least_change_taken_as_resolved": "4%"}, "mean coordination number": {"bar": "missed, with an error in a change of 13% (15% among films), against a bar of 10% and 69% for predicting no change", "least_change_taken_as_resolved": "17%"}}}, "atoms_in_the_cell": {"Al": 22, "Hf": 3, "O": 63, "Si": 12}, "density_g_per_cm3": 3.38, "youngs_modulus_gpa": 111.872, "mean_coordination": 4.432, "mean_bond_length_angstrom": 1.776, "formation_energy_ev_per_atom": -3.147, "static_dielectric_constant": 7.969, "refractive_index": 1.637, "tauc_gap_ev": 6.254, "bulk_modulus_gpa": 72.948, "shear_modulus_gpa": 44.95, "electronic_dielectric_constant": 2.642, "hse06_gap_between_levels_at_gamma_ev": 5.993, "failures": [], "structure_from_the_learned_potential": {"cubic_cell_side_angstrom": 10.704, "positions_angstrom": {"Al": [[10.663, 1.786, 10.232], [5.273, 4.646, 4.267], [9.423, 8.917, 9.569], [2.221, 6.536, 0.476], [3.646, 6.464, 6.296], [10.501, 6.458, 9.719], [7.424, 1.359, 2.44], [2.408, 0.305, 8.076], [9.205, 10.212, 1.831], [1.808, 1.095, 4.961], [1.109, 4.252, 0.661], [8.611, 5.719, 7.143], [7.639, 0.851, 9.955], [8.61, 5.228, 4.118], [9.687, 1.447, 4.531], [0.913, 10.298, 1.083], [9.343, 3.643, 8.897], [4.834, 8.276, 1.013], [3.685, 9.772, 3.659], [6.717, 9.884, 8.054], [5.014, 1.795, 9.359], [0.624, 6.47, 5.39]], "Hf": [[4.086, 2.986, 6.839], [4.484, 5.202, 9.871], [7.48, 6.235, 0.297]], "O": [[0.302, 8.034, 4.697], [10.465, 8.178, 8.327], [2.231, 3.531, 7.449], [1.179, 4.982, 4.672], [1.588, 1.156, 6.687], [7.843, 0.363, 0.968], [2.078, 10.119, 4.296], [4.736, 9.759, 4.966], [1.334, 3.723, 2.27], [2.212, 9.316, 8.029], [8.188, 4.358, 10.487], [8.983, 7.328, 10.28], [3.546, 1.693, 4.926], [6.433, 7.621, 1.461], [2.703, 4.808, 10.695], [4.341, 6.237, 8.047], [4.763, 3.285, 3.323], [4.773, 3.511, 8.733], [0.435, 5.887, 0.545], [4.271, 4.806, 5.773], [4.016, 8.381, 2.655], [4.807, 5.973, 3.265], [0.218, 9.71, 2.598], [5.139, 7.578, 6.323], [2.287, 6.6, 2.226], [6.285, 0.71, 8.751], [7.279, 6.778, 7.315], [9.736, 5.435, 8.511], [10.318, 2.949, 7.531], [3.9, 1.519, 0.004], [9.477, 5.949, 5.587], [0.383, 1.214, 1.061], [8.196, 9.973, 9.06], [9.019, 1.903, 9.575], [1.557, 7.144, 9.54], [3.772, 0.629, 2.604], [5.875, 4.708, 0.66], [7.471, 3.043, 2.03], [8.474, 8.818, 2.521], [8.476, 2.236, 5.44], [3.881, 1.211, 7.986], [7.967, 4.031, 7.355], [10.57, 0.0, 5.06], [0.144, 3.515, 10.12], [8.009, 6.228, 2.763], [2.541, 9.99, 0.724], [5.945, 2.622, 6.204], [2.968, 7.108, 4.761], [1.7, 6.887, 6.9], [8.95, 0.816, 3.101], [6.619, 8.022, 4.216], [6.464, 2.273, 10.453], [6.252, 6.359, 9.513], [5.092, 9.953, 0.707], [9.701, 4.056, 3.515], [3.938, 7.065, 0.144], [0.641, 2.306, 4.356], [10.204, 9.67, 0.223], [6.078, 1.043, 3.497], [6.934, 9.6, 6.367], [1.224, 1.356, 8.994], [5.698, 8.616, 8.629], [7.09, 4.497, 4.85]], "Si": [[1.383, 7.959, 8.126], [6.998, 3.509, 0.598], [5.824, 7.154, 7.964], [4.646, 1.746, 3.642], [0.498, 9.501, 4.186], [1.08, 2.447, 7.663], [0.59, 3.873, 3.665], [3.848, 0.232, 0.912], [3.473, 6.86, 3.252], [7.386, 7.75, 2.849], [7.404, 3.242, 6.02], [5.905, 8.792, 5.462]]}}, "structure_relaxed_by_dft": {"cubic_cell_side_angstrom": 10.672, "positions_angstrom": {"Al": [[10.616, 1.761, 10.211], [5.255, 4.638, 4.253], [9.393, 8.877, 9.519], [2.209, 6.519, 0.478], [3.635, 6.451, 6.276], [10.465, 6.404, 9.714], [7.415, 1.357, 2.441], [2.401, 0.296, 8.063], [9.195, 10.189, 1.827], [1.781, 1.072, 4.951], [1.125, 4.216, 0.66], [8.584, 5.708, 7.126], [7.604, 0.839, 9.933], [8.583, 5.208, 4.081], [9.662, 1.438, 4.536], [0.916, 10.241, 1.074], [9.301, 3.625, 8.87], [4.82, 8.279, 0.975], [3.677, 9.737, 3.649], [6.693, 9.865, 8.029], [4.996, 1.803, 9.326], [0.616, 6.427, 5.384]], "Hf": [[4.048, 2.968, 6.806], [4.478, 5.185, 9.835], [7.459, 6.214, 0.317]], "O": [[0.291, 7.988, 4.698], [10.422, 8.175, 8.253], [2.218, 3.543, 7.467], [1.203, 4.954, 4.666], [1.597, 1.166, 6.678], [7.831, 0.363, 0.973], [2.077, 10.071, 4.289], [4.727, 9.756, 4.956], [1.381, 3.676, 2.263], [2.22, 9.274, 7.998], [8.171, 4.336, 10.435], [8.959, 7.29, 10.238], [3.518, 1.69, 4.911], [6.412, 7.627, 1.438], [2.695, 4.796, 10.654], [4.322, 6.223, 8.024], [4.741, 3.281, 3.305], [4.775, 3.507, 8.691], [0.429, 5.844, 0.57], [4.251, 4.792, 5.755], [4.017, 8.369, 2.625], [4.809, 5.963, 3.243], [0.228, 9.663, 2.593], [5.124, 7.567, 6.31], [2.273, 6.592, 2.225], [6.269, 0.73, 8.709], [7.257, 6.766, 7.305], [9.718, 5.41, 8.476], [10.271, 2.929, 7.501], [3.868, 1.551, 0.006], [9.444, 5.909, 5.563], [0.347, 1.18, 1.078], [8.15, 9.932, 9.056], [8.981, 1.889, 9.545], [1.517, 7.132, 9.526], [3.753, 0.628, 2.596], [5.87, 4.701, 0.662], [7.47, 3.045, 2.04], [8.462, 8.795, 2.52], [8.454, 2.25, 5.418], [3.869, 1.206, 7.969], [7.925, 4.024, 7.346], [10.56, 0.0, 5.058], [0.15, 3.488, 10.087], [7.973, 6.208, 2.728], [2.545, 9.958, 0.702], [5.912, 2.61, 6.172], [2.981, 7.118, 4.745], [1.697, 6.841, 6.88], [8.932, 0.805, 3.108], [6.591, 7.999, 4.199], [6.429, 2.252, 10.451], [6.229, 6.366, 9.5], [5.094, 9.96, 0.69], [9.697, 4.073, 3.454], [3.919, 7.054, 0.132], [0.629, 2.302, 4.355], [10.185, 9.608, 0.212], [6.061, 1.041, 3.482], [6.938, 9.573, 6.349], [1.209, 1.332, 8.98], [5.65, 8.616, 8.608], [7.065, 4.491, 4.83]], "Si": [[1.369, 7.928, 8.093], [6.987, 3.494, 0.603], [5.798, 7.146, 7.951], [4.626, 1.742, 3.634], [0.5, 9.451, 4.183], [1.071, 2.446, 7.659], [0.61, 3.854, 3.645], [3.836, 0.256, 0.904], [3.474, 6.854, 3.235], [7.356, 7.739, 2.829], [7.37, 3.24, 6.003], [5.892, 8.778, 5.449]]}}, "run_times": ["melt and quench on the learned potential PET-MAD-S 1.6 (with VASP's single points, to correct its pressure), 6 runs (97 to 102 atoms): 7,499 to 8,153 s each on 4 vCPUs (AMD EPYC).", "r²SCAN+rVV10 relaxation in VASP, 6 runs (97 to 102 atoms): 206 to 538 s each on 16 vCPUs (AMD EPYC, Intel Xeon).", "r²SCAN response to a field in VASP, 4 runs (97 to 102 atoms): 545 to 1,088 s each on 16 vCPUs (AMD EPYC, Intel Xeon).", "r²SCAN+rVV10 force constants in VASP, 4 runs (97 to 102 atoms): 439 to 775 s each on 16 vCPUs (AMD EPYC).", "r²SCAN+rVV10 elastic constants in VASP, 6 runs (97 to 102 atoms): 510 to 954 s each on 16 vCPUs (AMD EPYC, Intel Xeon).", "HSE06 levels in VASP, 4 runs (97 to 102 atoms): 84 to 117 s each on 16 vCPUs (AMD EPYC, Intel Xeon).", "r²SCAN optical spectrum in VASP, 4 runs (97 to 102 atoms): 301 to 527 s each on 16 vCPUs (AMD EPYC, Intel Xeon)."]}